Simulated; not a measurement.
{"formula": "PbSe", "space_group": "Fm-3m", "property": "relaxed structure and ground state", "method": {"name": "OFR2", "program": "VASP 6.6.1", "in_general": "The crystal is relaxed with density functional theory in VASP, a plane-wave PAW code, using OFR2, a meta-GGA functional that takes the density's Laplacian in place of the orbitals' kinetic energy, with spin. DFT starts from a learned potential's guess (PET-MAD or PET-OMat) where that lies near the starting structure, and from the starting structure too where the guess goes far. A few collinear magnetic orders are tried wherever a moment survives, and the relaxation keeps the starting symmetry unless such an order lowers it. All this is at 0 K, for perfectly ordered crystals, without zero-point energy, spin–orbit coupling, a Hubbard U or long-range dispersion forces. VASP gives the energies, forces and stresses, and our own optimiser moves the atoms and the cell, with the stress corrected for the finite cutoff. In our tests 14 of 17 magnets with up to four atoms gave a result, for 4 to 38 core-hours each, and most larger ones hadn't after three hours on 16 CPUs. Its stress missed its energy's slope by enough to move the volumes of elemental H, Mn and Fe by 4 to 5%, and its forces on Zr were noisy by up to 0.08 eV/Å. Two elements that it doesn't take here converged in it to energies that seem too low by over 0.1 eV per atom, and a compound could do the same.", "caveats": ["Spin–orbit coupling, which is left out, may narrow or close this gap. In our tests on 186 insulators with lead, pooled over methods from PBE and r²SCAN to hybrids and G₀W₀, it took 0.3 eV off the gap in the median, and up to 1.4.", "In our tests this functional took one or more elements, which it isn't run on, to energies that seem too low by over 0.1 eV per atom. A compound could do the same."]}, "structure": {"cell": {"a": 6.1}, "sites": [["Pb", "4a", 0, 0, 0], ["Se", "4b", 0.5, 0.5, 0.5]], "relaxed_in": "OFR2", "starting_structure": "a measured one from the Crystallography Open Database", "before_relaxation": {"space_group": "Fm-3m", "cell": {"a": 6.121}, "sites": [["Pb", "4a", 0, 0, 0], ["Se", "4b", 0.5, 0.5, 0.5]]}}, "values": {"volume_Å3_per_atom": 28.37, "density_g_per_cm3": 8.38, "formation_energy_eV_per_atom": -0.62, "band_gap_eV": 0.41, "least_direct_gap_eV": 0.41, "magnetic_order": "none"}, "measured": ["Measured at 298 K: a = 6.121 Å (Noda et al., Acta Crystallographica C, 1987; COD 9011360). The relaxed volume is 1.0% smaller."], "notes_on_the_results": {"notes": ["Relaxed PbSe: space group Fm-3m, 2 atoms in the primitive cell, 28.37 Å³ per atom, 8.38 g/cm³", "Neighbours: Pb has 6 Se at 3.05 Å [PbSe₆ octahedron]. Se has 6 Pb at 3.05 Å.", "Formation energy: −0.620 eV per atom, from fcc Pb (space group Fm-3m) and trigonal Se (space group P3_121).", "Magnetism: no moments survive from a start with parallel spins.", "Band gap (OFR2): 0.41 eV, direct, at L. Spin–orbit coupling, which is left out, may narrow or close this gap. In our tests on 186 insulators with lead, pooled over methods from PBE and r²SCAN to hybrids and G₀W₀, it took 0.3 eV off the gap in the median, and up to 1.4."]}, "run_times": {"this_calculation": ["VASP, OFR2 single point, 2 runs (2 atoms): 23 s (7×7×7 k-mesh) and 26 s (5×5×5 k-mesh, spin-polarised, light settings) on 4 vCPUs (Intel Xeon).", "The learned potential PET-OMat, finite-difference Hessian to precondition DFT's relaxation (2 atoms): 9 s on 4 vCPUs (AMD EPYC).", "VASP, OFR2 relaxation (2 atoms, 5×5×5 k-mesh, 3 steps): 41 s on 4 vCPUs (Intel Xeon).", "VASP, OFR2 single point with band energies (2 atoms, 7×7×7 k-mesh, bands at 101 k-points): 49 s on 4 vCPUs (Intel Xeon).", "Together these used 9.9 vCPU-minutes."]}}